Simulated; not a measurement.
{"material": "Al₀.₅Ga₀.₅N/In₀.₀₆₂₅Al₀.₉₃₇₅N on AlN(10−10)", "family": "junctions of wurtzite nitrides and oxides", "design": {"substrate": "AlN", "face": "10-10", "first": "Al0.5Ga0.5N", "second": "In0.0625Al0.9375N"}, "junction": "Al₀.₅Ga₀.₅N/In₀.₀₆₂₅Al₀.₉₃₇₅N on AlN(10−10)", "substrate": "AlN", "face": "10-10", "method": "VASP. Each layer is strained to the substrate's lattice and relaxed in r²SCAN+rVV10. Its band edges are HSE06's, plus the shift that spin–orbit coupling gives the valence edge in r²SCAN. A superlattice of the two, relaxed in r²SCAN, lines them up. An alloy's conduction edge is the centre of its lowest unfolded valley.", "check_against_measurements": {"summary": "Against ten measured wurtzite junctions, all with GaN or ZnO as one side, changes in the barrier for holes were worse than predicting none. That comes from ScAlN on GaN, which missed a second-hand value (Jin et al., 2020, as quoted by Lonergan et al., 2026) by 0.79 eV. Our DFT code gives the same barrier within 0.01, and the cause is unchecked. Scandium was left out of these rules after that was seen. The other nine missed by 0.07 on average, where their measured barriers average only 0.11 and none is over 0.25, so they miss the bar too. Of four barriers for electrons, two came out at about half the measured value, and one at over twice it. Larger barriers are unchecked, and the gaps weren't scored.", "properties": {"barrier for electrons": {"bar": "missed, with only four measured junctions against the six needed, which were 0.18 eV off on barriers that average 0.33", "least_change_taken_as_resolved": "0.35 eV"}, "barrier for holes": {"bar": "missed, with an error in a change of 0.25 eV, or 0.09 without one junction with scandium, where predicting no change has 0.17 and the bar is half of that", "least_change_taken_as_resolved": "0.35 eV"}}, "failed": {"barrier for holes, counting one junction with scandium, which was then left out of the family": "an error in a change of 0.25 eV, against a bar of 0.09 and 0.17 for predicting no change"}}, "limits": "The atoms are at rest and the interfaces abrupt. Each layer is taken as coherent and uniform, whether or not it could be grown so. This method's gaps are mostly too small, by up to about 0.3 eV in cubic III–V compounds, 0.5 in cubic II–VI ones and 0.9 in ZnO, so it can close a narrow gap that is really open. An alloy's small cell can split its top valence bands without any strain, which lifts its valence edge. The small cell also mixes the valleys, so the conduction edge can lie 0.3 eV above the cell's lowest level, and is then uncertain by about 0.1.", "definition": "A barrier is the step in energy that a carrier meets in passing from the first layer into the second, as the mean of the superlattice's two interfaces. For electrons it is the second layer's conduction edge less the first's, and for holes the first layer's valence edge less the second's.", "barriers_eV": {"HSE06": {"electrons": 0.285, "holes": 0.285}, "HSE06 with spin–orbit coupling": {"electrons": 0.285, "holes": 0.284}}, "alignment_as_calculated": "of type I, with both carriers in the first layer, though its smaller barrier is near enough to zero for the method's error to change the type", "first_layer": {"material": "Al0.5Ga0.5N", "cell": "one special quasirandom structure of 32 atoms", "unstrained_a_by_Vegards_law_A": 3.142, "mean_strain_in_plane_percent": -1.68, "strain_along_growth_axis_percent": 1.04, "mean_tensile_stress_in_plane_GPa": -7.6, "mean_bond_lengths_A": {"Al–N": 1.879, "Ga–N": 1.929}, "band_gap_eV": {"HSE06": 4.471, "HSE06 with spin–orbit coupling": 4.47}, "HSE06_valleys_above_conduction_edge_eV": {"Γ": [0.0], "U": [1.38, 1.49, 1.39], "K": [1.91], "M": [1.93, 2.3, 1.95]}, "r2SCAN_splitting_of_top_two_valence_bands_by_strain_and_the_cells_low_symmetry_eV": 0.047, "structure_before_relaxing": {"cell_A": [[9.94, 0.0, 0.0], [0.0, 6.204, 0.0], [0.0, -3.102, 5.498]], "symbols": ["Al", "N", "Al", "N", "Al", "N", "Al", "N", "Al", "N", "Ga", "N", "Ga", "N", "Al", "N", "Ga", "N", "Ga", "N", "Ga", "N", "Ga", "N", "Al", "N", "Ga", "N", "Ga", "N", "Al", "N"], "positions_A": [[1.242, -0.0, 1.833], [3.106, -0.0, 1.833], [3.728, 1.551, 0.916], [0.621, 1.551, 0.916], [1.242, -1.551, 4.581], [3.106, -1.551, 4.581], [3.728, -0.0, 3.665], [0.621, -0.0, 3.665], [1.242, 3.102, 1.833], [3.106, 3.102, 1.833], [3.728, 4.653, 0.916], [0.621, 4.653, 0.916], [1.242, 1.551, 4.581], [3.106, 1.551, 4.581], [3.728, 3.102, 3.665], [0.621, 3.102, 3.665], [6.212, -0.0, 1.833], [8.076, -0.0, 1.833], [8.698, 1.551, 0.916], [5.591, 1.551, 0.916], [6.212, -1.551, 4.581], [8.076, -1.551, 4.581], [8.698, -0.0, 3.665], [5.591, -0.0, 3.665], [6.212, 3.102, 1.833], [8.076, 3.102, 1.833], [8.698, 4.653, 0.916], [5.591, 4.653, 0.916], [6.212, 1.551, 4.581], [8.076, 1.551, 4.581], [8.698, 3.102, 3.665], [5.591, 3.102, 3.665]]}, "structure_after_relaxing": {"cell_A": [[9.94, 0.0, 0.0], [0.0, 6.204, 0.0], [0.0, -3.102, 5.499]], "symbols": ["Al", "N", "Al", "N", "Al", "N", "Al", "N", "Al", "N", "Ga", "N", "Ga", "N", "Al", "N", "Ga", "N", "Ga", "N", "Ga", "N", "Ga", "N", "Al", "N", "Ga", "N", "Ga", "N", "Al", "N"], "positions_A": [[1.244, 0.004, 1.835], [3.114, 0.033, 1.862], [3.679, 1.555, 0.913], [0.706, 1.553, 0.902], [1.242, -1.558, 4.584], [3.122, -1.558, 4.595], [3.679, -0.008, 3.662], [0.696, -0.036, 3.634], [1.235, 3.099, 1.844], [3.1, 3.067, 1.871], [3.699, 4.647, 0.919], [0.685, 4.651, 0.947], [1.233, 1.561, 4.584], [3.16, 1.556, 4.556], [3.697, 3.109, 3.658], [0.626, 3.141, 3.631], [6.173, 0.011, 1.839], [8.096, 0.005, 1.845], [8.706, 1.558, 0.912], [5.556, 1.59, 0.921], [6.174, -1.554, 4.589], [8.108, -1.586, 4.58], [8.705, -0.006, 3.662], [5.547, -0.002, 3.656], [6.182, 3.094, 1.84], [8.061, 3.094, 1.888], [8.687, 4.643, 0.918], [5.628, 4.618, 0.922], [6.183, 1.556, 4.576], [8.122, 1.583, 4.573], [8.69, 3.105, 3.656], [5.566, 3.107, 3.609]]}}, "second_layer": {"material": "In0.0625Al0.9375N", "cell": "one special quasirandom structure of 32 atoms", "unstrained_a_by_Vegards_law_A": 3.129, "mean_strain_in_plane_percent": -0.9, "strain_along_growth_axis_percent": 0.59, "mean_tensile_stress_in_plane_GPa": -4.0, "mean_bond_lengths_A": {"Al–N": 1.887, "In–N": 2.075}, "band_gap_eV": {"HSE06": 5.041, "HSE06 with spin–orbit coupling": 5.039}, "HSE06_valleys_above_conduction_edge_eV": {"Γ": [0.0], "U": [1.03, 1.07, 1.03], "K": [1.21], "M": [1.8, 1.94, 1.8]}, "r2SCAN_splitting_of_top_two_valence_bands_by_strain_and_the_cells_low_symmetry_eV": 0.067, "structure_before_relaxing": {"cell_A": [[9.94, 0.0, 0.0], [0.0, 6.204, 0.0], [0.0, -3.102, 5.449]], "symbols": ["In", "N", "Al", "N", "Al", "N", "Al", "N", "Al", "N", "Al", "N", "Al", "N", "Al", "N", "Al", "N", "Al", "N", "Al", "N", "Al", "N", "Al", "N", "Al", "N", "Al", "N", "Al", "N"], "positions_A": [[1.242, -0.0, 1.816], [3.106, -0.0, 1.816], [3.728, 1.551, 0.908], [0.621, 1.551, 0.908], [1.242, -1.551, 4.541], [3.106, -1.551, 4.541], [3.728, -0.0, 3.633], [0.621, -0.0, 3.633], [1.242, 3.102, 1.816], [3.106, 3.102, 1.816], [3.728, 4.653, 0.908], [0.621, 4.653, 0.908], [1.242, 1.551, 4.541], [3.106, 1.551, 4.541], [3.728, 3.102, 3.633], [0.621, 3.102, 3.633], [6.212, -0.0, 1.816], [8.076, -0.0, 1.816], [8.698, 1.551, 0.908], [5.591, 1.551, 0.908], [6.212, -1.551, 4.541], [8.076, -1.551, 4.541], [8.698, -0.0, 3.633], [5.591, -0.0, 3.633], [6.212, 3.102, 1.816], [8.076, 3.102, 1.816], [8.698, 4.653, 0.908], [5.591, 4.653, 0.908], [6.212, 1.551, 4.541], [8.076, 1.551, 4.541], [8.698, 3.102, 3.633], [5.591, 3.102, 3.633]]}, "structure_after_relaxing": {"cell_A": [[9.94, 0.0, 0.0], [0.0, 6.204, 0.0], [0.0, -3.102, 5.452]], "symbols": ["In", "N", "Al", "N", "Al", "N", "Al", "N", "Al", "N", "Al", "N", "Al", "N", "Al", "N", "Al", "N", "Al", "N", "Al", "N", "Al", "N", "Al", "N", "Al", "N", "Al", "N", "Al", "N"], "positions_A": [[1.242, -0.0, 1.829], [3.352, 0.0, 1.826], [3.762, 1.57, 0.895], [0.562, 1.671, 0.828], [1.212, -1.543, 4.552], [3.124, -1.546, 4.553], [3.763, 0.0, 3.656], [0.56, 0.0, 3.776], [1.211, 3.102, 1.804], [3.122, 3.102, 1.815], [3.762, 4.634, 0.895], [0.562, 4.533, 0.828], [1.212, 1.543, 4.552], [3.124, 1.546, 4.553], [3.695, 3.102, 3.63], [0.649, 3.102, 3.624], [6.184, 0.0, 1.82], [8.095, -0.0, 1.826], [8.632, 1.567, 0.896], [5.644, 1.564, 0.893], [6.197, -1.561, 4.54], [8.072, -1.566, 4.543], [8.631, 0.0, 3.653], [5.644, 0.0, 3.643], [6.198, 3.102, 1.829], [8.074, 3.102, 1.84], [8.632, 4.637, 0.896], [5.644, 4.64, 0.893], [6.197, 1.561, 4.54], [8.072, 1.566, 4.543], [8.677, 3.102, 3.631], [5.588, 3.102, 3.626]]}}, "superlattice_before_relaxing": {"cell_A": [[9.94, 0.0, 0.0], [0.0, 6.204, 0.0], [0.0, 0.0, 21.902]], "symbols": ["Al", "N", "Al", "N", "Al", "N", "Al", "N", "Al", "N", "Ga", "N", "Ga", "N", "Al", "N", "Ga", "N", "Ga", "N", "Ga", "N", "Ga", "N", "Al", "N", "Ga", "N", "Ga", "N", "Al", "N", "Al", "N", "Al", "N", "Al", "N", "Al", "N", "Al", "N", "Ga", "N", "Ga", "N", "Al", "N", "Ga", "N", "Ga", "N", "Ga", "N", "Ga", "N", "Al", "N", "Ga", "N", "Ga", "N", "Al", "N", "In", "N", "Al", "N", "Al", "N", "Al", "N", "Al", "N", "Al", "N", "Al", "N", "Al", "N", "Al", "N", "Al", "N", "Al", "N", "Al", "N", "Al", "N", "Al", "N", "Al", "N", "Al", "N", "In", "N", "Al", "N", "Al", "N", "Al", "N", "Al", "N", "Al", "N", "Al", "N", "Al", "N", "Al", "N", "Al", "N", "Al", "N", "Al", "N", "Al", "N", "Al", "N", "Al", "N", "Al", "N"], "positions_A": [[1.244, 0.004, 1.835], [3.114, 0.033, 1.862], [3.679, 1.555, 0.913], [0.706, 1.553, 0.902], [1.242, 4.646, 4.584], [3.122, 4.646, 4.595], [3.679, 6.196, 3.662], [0.696, 6.168, 3.634], [1.235, 3.099, 1.844], [3.1, 3.067, 1.871], [3.699, 4.647, 0.919], [0.685, 4.651, 0.947], [1.233, 1.561, 4.584], [3.16, 1.556, 4.556], [3.697, 3.109, 3.658], [0.626, 3.141, 3.631], [6.173, 0.011, 1.839], [8.096, 0.005, 1.845], [8.706, 1.558, 0.912], [5.556, 1.59, 0.921], [6.174, 4.65, 4.589], [8.108, 4.618, 4.58], [8.705, 6.198, 3.662], [5.547, 6.202, 3.656], [6.182, 3.094, 1.84], [8.061, 3.094, 1.888], [8.687, 4.643, 0.918], [5.628, 4.618, 0.922], [6.183, 1.556, 4.576], [8.122, 1.583, 4.573], [8.69, 3.105, 3.656], [5.566, 3.107, 3.609], [1.244, 3.106, 7.334], [3.114, 3.135, 7.361], [3.679, 4.657, 6.412], [0.706, 4.655, 6.401], [1.242, 1.544, 10.083], [3.122, 1.544, 10.094], [3.679, 3.094, 9.161], [0.696, 3.066, 9.133], [1.235, 6.201, 7.343], [3.1, 6.169, 7.37], [3.699, 1.545, 6.418], [0.685, 1.549, 6.446], [1.233, 4.663, 10.083], [3.16, 4.658, 10.055], [3.697, 0.007, 9.157], [0.626, 0.039, 9.13], [6.173, 3.113, 7.338], [8.096, 3.107, 7.344], [8.706, 4.66, 6.411], [5.556, 4.692, 6.42], [6.174, 1.548, 10.088], [8.108, 1.516, 10.079], [8.705, 3.096, 9.161], [5.547, 3.1, 9.155], [6.182, 6.196, 7.339], [8.061, 6.196, 7.387], [8.687, 1.541, 6.417], [5.628, 1.516, 6.421], [6.183, 4.658, 10.075], [8.122, 4.685, 10.072], [8.69, 0.003, 9.155], [5.566, 0.005, 9.108], [1.242, 6.204, 12.827], [3.352, 0.0, 12.824], [3.762, 1.57, 11.892], [0.562, 1.671, 11.826], [1.212, 4.661, 15.55], [3.124, 4.658, 15.551], [3.763, 0.0, 14.654], [0.56, 0.0, 14.774], [1.211, 3.102, 12.802], [3.122, 3.102, 12.813], [3.762, 4.634, 11.892], [0.562, 4.533, 11.826], [1.212, 1.543, 15.55], [3.124, 1.546, 15.551], [3.695, 3.102, 14.628], [0.649, 3.102, 14.622], [6.184, 0.0, 12.818], [8.095, 0.0, 12.823], [8.632, 1.567, 11.894], [5.644, 1.564, 11.891], [6.197, 4.643, 15.538], [8.072, 4.638, 15.541], [8.631, 0.0, 14.651], [5.644, 0.0, 14.641], [6.198, 3.102, 12.827], [8.074, 3.102, 12.838], [8.632, 4.637, 11.894], [5.644, 4.64, 11.891], [6.197, 1.561, 15.538], [8.072, 1.566, 15.541], [8.677, 3.102, 14.629], [5.588, 3.102, 14.624], [1.242, 3.102, 18.279], [3.352, 3.102, 18.276], [3.762, 4.672, 17.344], [0.562, 4.773, 17.278], [1.212, 1.559, 21.002], [3.124, 1.556, 21.003], [3.763, 3.102, 20.105], [0.56, 3.102, 20.226], [1.211, 6.204, 18.253], [3.122, 0.0, 18.265], [3.762, 1.532, 17.344], [0.562, 1.431, 17.278], [1.212, 4.645, 21.002], [3.124, 4.648, 21.003], [3.695, 0.0, 20.08], [0.649, 0.0, 20.073], [6.184, 3.102, 18.27], [8.095, 3.102, 18.275], [8.632, 4.669, 17.346], [5.644, 4.666, 17.343], [6.197, 1.541, 20.99], [8.072, 1.536, 20.992], [8.631, 3.102, 20.103], [5.644, 3.102, 20.092], [6.198, 0.0, 18.279], [8.074, 6.204, 18.289], [8.632, 1.535, 17.346], [5.644, 1.538, 17.343], [6.197, 4.663, 20.99], [8.072, 4.668, 20.992], [8.677, 0.0, 20.081], [5.588, 0.0, 20.075]]}, "superlattice_after_relaxing": {"cell_A": [[9.94, 0.0, 0.0], [0.0, 6.204, 0.0], [0.0, 0.0, 21.902]], "symbols": ["Al", "N", "Al", "N", "Al", "N", "Al", "N", "Al", "N", "Ga", "N", "Ga", "N", "Al", "N", "Ga", "N", "Ga", "N", "Ga", "N", "Ga", "N", "Al", "N", "Ga", "N", "Ga", "N", "Al", "N", "Al", "N", "Al", "N", "Al", "N", "Al", "N", "Al", "N", "Ga", "N", "Ga", "N", "Al", "N", "Ga", "N", "Ga", "N", "Ga", "N", "Ga", "N", "Al", "N", "Ga", "N", "Ga", "N", "Al", "N", "In", "N", "Al", "N", "Al", "N", "Al", "N", "Al", "N", "Al", "N", "Al", "N", "Al", "N", "Al", "N", "Al", "N", "Al", "N", "Al", "N", "Al", "N", "Al", "N", "Al", "N", "Al", "N", "In", "N", "Al", "N", "Al", "N", "Al", "N", "Al", "N", "Al", "N", "Al", "N", "Al", "N", "Al", "N", "Al", "N", "Al", "N", "Al", "N", "Al", "N", "Al", "N", "Al", "N", "Al", "N"], "positions_A": [[1.251, -0.001, 1.855], [3.127, 0.033, 1.856], [3.696, 1.557, 0.913], [0.698, 1.54, 0.95], [1.246, 4.646, 4.58], [3.129, 4.647, 4.591], [3.689, 6.196, 3.658], [0.698, 6.165, 3.641], [1.233, 3.105, 1.846], [3.106, 3.068, 1.863], [3.7, 4.648, 0.904], [0.703, 4.667, 0.94], [1.238, 1.56, 4.575], [3.168, 1.556, 4.552], [3.703, 3.11, 3.652], [0.629, 3.144, 3.631], [6.173, 0.006, 1.811], [8.097, 0.002, 1.834], [8.695, 1.56, 0.897], [5.578, 1.592, 0.866], [6.178, 4.649, 4.578], [8.109, 4.618, 4.577], [8.706, 6.198, 3.654], [5.555, 6.201, 3.635], [6.183, 3.098, 1.812], [8.064, 3.101, 1.877], [8.693, 4.645, 0.896], [5.635, 4.616, 0.861], [6.186, 1.557, 4.565], [8.125, 1.584, 4.569], [8.691, 3.107, 3.649], [5.571, 3.107, 3.588], [1.25, 3.106, 7.299], [3.121, 3.138, 7.361], [3.685, 4.659, 6.41], [0.707, 4.658, 6.387], [1.228, 1.566, 10.038], [3.12, 1.545, 10.099], [3.676, 3.101, 9.167], [0.697, 3.069, 9.072], [1.234, 6.199, 7.332], [3.102, 6.166, 7.374], [3.703, 1.544, 6.42], [0.688, 1.545, 6.432], [1.232, 4.639, 10.046], [3.178, 4.657, 10.113], [3.692, -0.0, 9.167], [0.63, 0.033, 9.117], [6.173, 3.112, 7.34], [8.095, 3.108, 7.352], [8.705, 4.66, 6.413], [5.561, 4.692, 6.415], [6.186, 1.544, 10.085], [8.113, 1.514, 10.106], [8.706, 3.099, 9.174], [5.545, 3.099, 9.165], [6.184, 6.196, 7.339], [8.063, 6.196, 7.394], [8.687, 1.542, 6.419], [5.632, 1.515, 6.416], [6.184, 4.659, 10.085], [8.118, 4.688, 10.105], [8.687, 0.001, 9.169], [5.562, 0.002, 9.11], [1.226, 6.21, 12.806], [3.331, 0.0, 12.832], [3.747, 1.567, 11.895], [0.571, 1.687, 11.777], [1.213, 4.657, 15.555], [3.122, 4.656, 15.554], [3.755, -0.0, 14.656], [0.563, 0.0, 14.773], [1.215, 3.095, 12.797], [3.117, 3.101, 12.819], [3.762, 4.635, 11.909], [0.547, 4.516, 11.83], [1.213, 1.544, 15.558], [3.121, 1.546, 15.553], [3.693, 3.101, 14.632], [0.647, 3.098, 14.62], [6.189, 0.003, 12.844], [8.101, 0.005, 12.834], [8.645, 1.569, 11.903], [5.623, 1.561, 11.947], [6.195, 4.644, 15.548], [8.073, 4.638, 15.544], [8.634, 0.0, 14.66], [5.639, 0.0, 14.657], [6.198, 3.098, 12.852], [8.073, 3.098, 12.845], [8.629, 4.636, 11.911], [5.636, 4.643, 11.953], [6.195, 1.56, 15.548], [8.072, 1.565, 15.545], [8.677, 3.101, 14.635], [5.587, 3.101, 14.642], [1.226, 3.102, 18.336], [3.336, 3.099, 18.274], [3.754, 4.668, 17.347], [0.566, 4.765, 17.292], [1.228, 1.535, 21.052], [3.124, 1.555, 20.997], [3.764, 3.097, 20.097], [0.55, 3.098, 20.313], [1.211, 6.205, 18.262], [3.119, 0.003, 18.259], [3.755, 1.535, 17.343], [0.565, 1.439, 17.293], [1.219, 4.67, 21.041], [3.104, 4.648, 20.94], [3.696, 0.006, 20.067], [0.641, 0.005, 20.087], [6.186, 3.102, 18.268], [8.101, 3.102, 18.274], [8.636, 4.668, 17.346], [5.639, 4.664, 17.349], [6.178, 1.544, 20.987], [8.058, 1.535, 20.962], [8.627, 3.1, 20.101], [5.642, 3.103, 20.081], [6.195, 0.001, 18.276], [8.072, 6.204, 18.28], [8.635, 1.536, 17.345], [5.639, 1.54, 17.348], [6.191, 4.663, 20.975], [8.069, 4.67, 20.955], [8.676, 0.003, 20.066], [5.586, 0.001, 20.068]]}, "run_times": ["r²SCAN+rVV10 relaxation of a strained layer in VASP, 2 runs (32 atoms): 818 to 963 s each on 16 vCPUs (AMD EPYC).", "r²SCAN and HSE06 levels of a strained layer in VASP, 2 runs (32 atoms): 906 to 1,376 s each on 16 vCPUs (AMD EPYC).", "r²SCAN levels of a strained layer, without and with spin–orbit coupling, in VASP, 2 runs (32 atoms): 370 to 442 s each on 16 vCPUs (AMD EPYC).", "r²SCAN relaxation of the superlattice in VASP (128 atoms): 1,034 s on 60 vCPUs (AMD EPYC)."]}